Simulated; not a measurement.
{"property": "binding energies and charge levels of a defect pair", "host": "wurtzite GaN", "formula": "GaN", "space_group": "P6_3mc", "defect": "O on a site of N next to a vacancy of N", "symbol": "O_N–v_N", "method": "The defects' values and the gaps are calculated by DFT, and not measured. The main ones are the hybrid HSE06's, with r²SCAN's beside them where those were obtained. The program is the DFT code, a plane-wave PAW code, at 420 eV, with one mean-value k-point in each supercell. In every functional the cell is held at r²SCAN's lattice, and the host's sites and the distances between them are r²SCAN's. At each charge r²SCAN relaxed many starts in the small cell (sites, bonds made or broken, spins and random moves), and the best of those in the main cell. HSE06 then relaxed the best few at the charges that might be stable, with further starts where a carrier might settle on one atom. Charged cells have Kumagai and Oba's correction (Phys. Rev. B 89, 195205), by our own code, with the static permittivity. Band edges are the perfect crystal's in the same functional, a hybrid's from a coarse mesh plus r²SCAN's change to a fine one, and they aren't shifted to the measured gap. As a check of the size, r²SCAN's lowest structures were relaxed again in the large cell. There is no spin–orbit coupling, dispersion term or vibrational energy. Each run's spin is collinear and fixed. Open shells with no net spin were tried only on dangling bonds in a covalent crystal, or where some moments had turned over by themselves. Holes on separate anions were mostly tried only with parallel spins, so their net spin is undecided.", "known_error": "Against 60 measured levels of pairs, most of them in Si and none a deep one in an oxide, this method's HSE06 missed by 0.09 eV on average and by at most 0.42, so close levels or spins may be in the wrong order, and 14 of the 60 came out metastable or at or beyond a band's edge. Against 18 measured binding energies HSE06 missed by 0.21 eV on average and by at most 0.74, nearly always binding too strongly. Other functionals' values weren't checked against measurements. Levels in wide-gap oxides and nitrides are probably less sure, since they move with the share of exact exchange. The large cell moved about 95% of r²SCAN's levels and bindings by 0.09 eV or less, though it tends to move a layered host's further. Searching 61 defects again, with three times the random moves, found a lower state in HSE06 for 5 of them, by 0.2 to 0.5 eV, and at 7 of 183 stable charges.", "definitions": "The two parts are nearest neighbours of their kinds of site, and an interstitial lies beside its partner or on an atom beside it. A binding energy is the separate parts' energy less the pair's, so it's positive where they attract. At a fixed charge the parts share it in the cheapest way that their counted states allow, which may leave a hole (h⁺) or an electron (e⁻) to the crystal. At a given Fermi level each has its own stable charge, and electrons come and go at that level. A neutral defect is the lowest of its neutral state and its charged ones with their carriers given to the crystal, at the band's edge or self-trapped. Each charge has the lowest sites, shape and spin that were found for it, so a level may join states on unlike sites. Levels are thermodynamic. Stable charges, structures and unlabelled values are HSE06's. A level at or just beyond an edge is of a localised state, and may lie inside the real gap, above all where HSE06's is too narrow. Another functional's values are for the same charges, from its own valence band, and may lie outside its own gap. They're left out where no such state was obtained in it, or its lowest isn't counted. A state isn't counted if a carrier has over 30% of its weight spread on the far half of the atoms, so shallow, hydrogen-like levels are missing, and such a donor or acceptor shows as charged across the gap. Nor is one in which the host breaks down at an extreme charge, by joining its anions with more holes than the parts bring or by further atoms leaving their sites, though most that have a milder charge's shape do count, as do most pairs with v_O at +2. Such states weren't searched in full. A state's energy is its cell's less the perfect cell's, with its electrons exchanged at the valence band's top and no reservoir for its atoms. Its nearest atoms are in Å from its middle. An atom's moment is the spin in its share of the cell, which can be a neighbour's dangling bond's. A small v is a vacancy.", "notes_with_values_in_HSE06_unless_they_name_another_method": [], "band_gap_eV": {"HSE06": 3.2, "r2SCAN": 2.35}, "binding_energies": {"at_fixed_charge": [{"reaction": "O_N(+1) + v_N(+3) → O_N–v_N(+4)", "binding_eV": {"HSE06": -1.21, "r2SCAN": -1.21, "r2SCAN_in_the_large_cell": -1.19}}, {"reaction": "O_N(+1) + v_N(+1) → O_N–v_N(+2)", "binding_eV": {"HSE06": -0.39, "r2SCAN": -0.39, "r2SCAN_in_the_large_cell": -0.39}}, {"reaction": "O_N(+1) + v_N(0) → O_N–v_N(+1)", "binding_eV": {"HSE06": 0.23, "r2SCAN": 0.21, "r2SCAN_in_the_large_cell": 0.23}}, {"reaction": "O_N(+1) + v_N(-1) → O_N–v_N(0)", "binding_eV": {"HSE06": 0.88, "r2SCAN": 0.86, "r2SCAN_in_the_large_cell": 0.86}}], "by_fermi_level_in_HSE06": [{"fermi_level": "the valence band's top", "reaction": "O_N(+1) + v_N(+3) → O_N–v_N(+4)", "binding_eV": {"HSE06": -1.21}}, {"fermi_level": "mid-gap", "reaction": "O_N(+1) + v_N(+1) → O_N–v_N(+2)", "binding_eV": {"HSE06": -0.39}}, {"fermi_level": "the conduction band's bottom", "reaction": "O_N(+1) + v_N(0) + e⁻ → O_N–v_N(0)", "binding_eV": {"HSE06": 0.89}}], "between_neutral_defects_in_HSE06": {"binding_eV": {"HSE06": 0.89}, "with_their_carriers_in_the_crystal": ["O_N(+1)"]}, "further_apart_in_r2SCAN": {"charge": 4, "about": "Some pairings beyond nearest neighbours, on the nearest pair's kinds of site, each relaxed once at its spin, with no search. A negative energy means that it's bound more strongly.", "pairings": [{"sites_apart_Å": 4.5, "energy_above_the_nearest_pair_eV": {"r2SCAN": -0.39}}, {"sites_apart_Å": 4.5, "energy_above_the_nearest_pair_eV": {"r2SCAN": -0.35}}, {"sites_apart_Å": 4.5, "energy_above_the_nearest_pair_eV": {"r2SCAN": -0.32}}]}}, "stable_charges_in_HSE06": [4, 2, 1, 0], "charge_transition_levels": [{"transition": "(+4/+2)", "above_valence_band_eV": {"HSE06": 0.02, "r2SCAN": -0.55, "r2SCAN_in_the_large_cell": -0.53}, "below_conduction_band_in_HSE06_eV": 3.18}, {"transition": "(+2/+1)", "above_valence_band_eV": {"HSE06": 2.47, "r2SCAN": 1.82, "r2SCAN_in_the_large_cell": 1.81}, "below_conduction_band_in_HSE06_eV": 0.73}, {"transition": "(+1/0)", "above_valence_band_eV": {"HSE06": 2.53, "r2SCAN": 1.97, "r2SCAN_in_the_large_cell": 1.97}, "below_conduction_band_in_HSE06_eV": 0.67}], "levels_of_metastable_charges_between": [{"transition": "(+4/+3)", "above_valence_band_eV": {"HSE06": 0.12, "r2SCAN": -0.5}, "below_conduction_band_in_HSE06_eV": 3.08}], "parts_alone": {"O_N": {"stable_charges_in_HSE06": [1], "charge_transition_levels": []}, "v_N": {"stable_charges_in_HSE06": [3, 1, 0], "charge_transition_levels": [{"transition": "(+3/+1)", "above_valence_band_eV": {"HSE06": 0.43, "r2SCAN": -0.14, "r2SCAN_in_the_large_cell": -0.13}, "below_conduction_band_in_HSE06_eV": 2.77}, {"transition": "(+1/0)", "above_valence_band_eV": {"HSE06": 3.09, "r2SCAN": 2.42, "r2SCAN_in_the_large_cell": 2.42}, "below_conduction_band_in_HSE06_eV": 0.11}], "levels_of_metastable_charges_between": [{"transition": "(+3/+2)", "above_valence_band_eV": {"HSE06": 0.47, "r2SCAN": -0.13, "r2SCAN_in_the_large_cell": -0.11}, "below_conduction_band_in_HSE06_eV": 2.73}, {"transition": "(+2/+1)", "above_valence_band_eV": {"HSE06": 0.38, "r2SCAN": -0.15, "r2SCAN_in_the_large_cell": -0.14}, "below_conduction_band_in_HSE06_eV": 2.81}], "levels_at_or_just_beyond_an_edge_in_HSE06": [{"transition": "(0/-1)", "above_valence_band_eV": {"HSE06": 3.19, "r2SCAN": 2.61, "r2SCAN_in_the_large_cell": 2.61}, "below_conduction_band_in_HSE06_eV": 0.01}]}}, "states": [{"method": "HSE06", "charge": 4, "stable_for_fermi_levels_eV": [0.0, 0.02], "net_spin_μB": 0, "structure": "One O lies on a 4-fold site of N, with 4 Ga at 1.90 to 2.13 Å. A 4-fold site of N is empty, 3.20 Å from the O.", "energy_eV": {"HSE06": 200.393}, "of_which_Kumagai_Oba_correction_eV": 2.308, "nearest_atoms": ["O 0.00 -0.93 -1.30", "Ga 0.00 0.97 -1.28", "Ga -1.67 -1.88 -0.65", "Ga 1.67 -1.88 -0.65", "Ga 0.00 -0.97 -3.44", "Ga 0.00 -1.30 2.09", "Ga -1.94 2.05 2.08", "Ga 1.94 2.05 2.08"], "next_state_found": {"method": "HSE06", "higher_by_eV": {"HSE06": 0.09}, "net_spin_μB": 0, "structure": "One O lies on a 4-fold site of N, with 4 Ga at 1.89 to 2.11 Å. A 4-fold site of N is empty, 3.19 Å from the O."}}, {"method": "HSE06", "charge": 3, "stable_for_fermi_levels_eV": null, "net_spin_μB": 1, "structure": "One O lies on a 4-fold site of N, with 4 Ga at 1.95 to 2.07 Å. A 4-fold site of N is empty, 3.17 Å from the O. Its largest moments, in μB, are 0.25 on Ga, 0.13 on Ga and 0.11 on Ga.", "energy_eV": {"HSE06": 200.514}, "of_which_Kumagai_Oba_correction_eV": 1.269}, {"method": "HSE06", "charge": 2, "stable_for_fermi_levels_eV": [0.02, 2.47], "net_spin_μB": 0, "structure": "One O lies on a 4-fold site of N, with 4 Ga at 2.02 to 2.05 Å. A 4-fold site of N is empty, 3.16 Å from the O.", "energy_eV": {"HSE06": 200.433}, "of_which_Kumagai_Oba_correction_eV": 0.538, "nearest_atoms": ["O -0.79 1.37 0.00", "Ga -0.71 -0.57 0.63", "Ga 2.40 -0.42 0.67", "Ga 0.84 2.35 0.67", "Ga -0.81 1.40 -2.04", "Ga -2.46 2.34 0.67", "Ga 0.78 -3.31 0.68", "Ga 0.78 -1.36 -2.06"]}, {"method": "HSE06", "charge": 1, "stable_for_fermi_levels_eV": [2.47, 2.53], "net_spin_μB": 1, "structure": "One O lies on a 4-fold site of N, with 4 Ga at 1.97 to 2.10 Å. A 4-fold site of N is empty, 3.34 Å from the O. Its largest moments, in μB, are 0.22 on Ga, 0.15 on Ga and 0.14 on Ga.", "energy_eV": {"HSE06": 202.903}, "of_which_Kumagai_Oba_correction_eV": 0.115, "nearest_atoms": ["O 0.00 0.98 -1.35", "Ga 0.00 -0.92 -0.47", "Ga 0.00 0.81 1.87", "Ga -1.53 -1.95 2.04", "Ga 1.53 -1.95 2.04", "Ga 0.00 0.88 -3.32", "Ga -1.66 1.83 -0.61", "Ga 1.66 1.83 -0.61"], "next_state_found": {"method": "HSE06", "higher_by_eV": {"HSE06": 0.09}, "net_spin_μB": 1, "structure": "One O lies on a 4-fold site of N, with 4 Ga at 1.98 to 2.12 Å. A 4-fold site of N is empty, 3.31 Å from the O. Its largest moments, in μB, are 0.23 on Ga and 0.20 on Ga."}}, {"method": "HSE06", "charge": 0, "stable_for_fermi_levels_eV": [2.53, 3.2], "net_spin_μB": 0, "structure": "One O lies 0.31 Å from a 4-fold site of N, with 4 Ga at 1.92 to 2.21 Å. A 4-fold site of N is empty, 3.47 Å from the O.", "energy_eV": {"HSE06": 205.433}, "of_which_Kumagai_Oba_correction_eV": 0, "nearest_atoms": ["O 0.00 1.05 -1.39", "Ga 0.00 -0.90 -0.35", "Ga 0.00 0.73 1.77", "Ga -1.38 -2.05 2.09", "Ga 1.39 -2.05 2.09", "Ga -0.01 0.85 -3.30", "Ga -1.65 1.78 -0.58", "Ga 1.65 1.78 -0.58"], "next_state_found": {"method": "HSE06", "higher_by_eV": {"HSE06": 0.2}, "net_spin_μB": 0, "structure": "One O lies on a 4-fold site of N, with 4 Ga at 1.95 to 2.15 Å. A 4-fold site of N is empty, 3.35 Å from the O."}}, {"method": "HSE06", "charge": -1, "stable_for_fermi_levels_eV": null, "net_spin_μB": 1, "structure": "One O lies 0.39 Å from a 4-fold site of N, with 4 Ga at 1.90 to 2.41 Å. A 4-fold site of N is empty, 3.54 Å from the O. Its largest moments, in μB, are 0.19 on Ga, 0.13 on Ga, 0.11 on Ga and 0.11 on Ga.", "energy_eV": {"HSE06": 209.167}, "of_which_Kumagai_Oba_correction_eV": 0.2}], "search": {"charges_tried": [-2, -1, 0, 1, 2, 3, 4, 5, 6], "r2SCAN_relaxations_in_the_small_cell": 447, "r2SCAN_relaxations_in_the_main_cell": 49, "HSE06_relaxations": 16}, "host_crystal": {"lattice": "relaxed in r²SCAN", "primitive_cell_Å": ["3.1830 0.0000 0.0000", "-1.5915 2.7566 0.0000", "0.0000 0.0000 5.1833"], "atoms_Å": ["Ga 0.0000 1.8377 0.0001", "Ga 1.5915 0.9189 2.5917", "N 0.0000 1.8377 1.9530", "N 1.5915 0.9189 4.5447"], "static_permittivity_in_r2SCAN_xx_yy_zz": [9.6, 9.6, 10.6], "supercells": {"small": {"atoms": 72, "nearest_image_Å": 9.9}, "main": {"atoms": 156, "nearest_image_Å": 12.6, "matrix": [[3, -1, 1], [-2, -3, 2], [1, -2, -2]], "k_point": [0.23, 0.27, 0.25]}, "large": {"atoms": 312, "nearest_image_Å": 16.4}}}, "run_times": ["search of many r²SCAN relaxations, four at a time, in the small cell, 14 runs (71 to 72 atoms): 518 to 2,244 s each on 16 vCPUs (AMD EPYC).", "r²SCAN relaxation, in the main cell, 54 runs: 49 to 309 s each on 8 vCPUs (AMD EPYC, Intel Xeon).", "HSE06 band edges, in the primitive cell (4 atoms): 11 s on 32 vCPUs (AMD EPYC).", "r²SCAN band edges, in the primitive cell, 2 runs (4 atoms): 6 to 9 s each on 32 vCPUs (AMD EPYC).", "HSE06 relaxation, in the main cell, 17 runs: 6 to 13 s each on one H100.", "r²SCAN relaxation, in the large cell: 58 s on 32 vCPUs (AMD EPYC).", "r²SCAN relaxation, in the large cell, 4 runs: 6 to 9 s each on one H100."]}